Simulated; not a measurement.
{"fragment": "HI", "formula": "HI", "covered_by": "I*, 9 in the cell, or 6.4 a nm²", "face": "Al₃Ti(110)", "about": "Part of a network of reactions for the thermal atomic layer deposition of Al3Ti on itself. The slab was cut from the crystal at rev-vdW-DF2's lattice (a = 3.833, c = 8.610 Å), and is 8.1 Å thick, with its lowest 57% of atoms held and Al outermost. In rev-vdW-DF2 it had the lowest surface energy of 23 endings of 9 low-index faces that aren't polar, each in its smallest cell, at chemical potentials midway between those of the film's equilibria with its two neighbouring solids. In rev-vdW-DF2's tests of this slab with Cl, CO and an adatom, a finer k-mesh than the energies' moved an energy of adsorption by up to 0.03 eV (1.9%), a wider cell (where the site was the same) by 0.007 eV (0.5%), and more held layers by 0.07 eV (4.5%), where the percentages are of those energies' mean size.", "method": "Plane-wave PAW DFT in our DFT code. rev-vdW-DF2 made the structures and vibrations, from starts that learned potentials proposed, and r²SCAN+rVV10, optB88-vdW and RPBE are single points on those structures. optB88-vdW is close kin to rev-vdW-DF2, so their agreement shows little. RPBE has no dispersion, so it binds large fragments too weakly, to the slab and to each other. A star marks what is adsorbed. Energies are electronic, with no zero-point energy unless they say so. PET-MAD ran with D3 dispersion. The slab is Al66Ti18, with its lowest 48 atoms held, in a cell of 1.40 nm² by 27.5 Å, with a dipole correction. Its k-mesh is 2×2 shifted for structures and 3×3 shifted for energies, which are extrapolated from a Gaussian smearing of 0.2 eV. Each energy had a search for lower electronic states. rev-vdW-DF2's also tested for a magnet, and the other methods have spin only where it found one. In a bond or a structure the slab's atoms are marked (s) and the layer's (l), and z is from the slab's highest atom under the layer alone. Atoms count as bonded within 1.22 times the sum of their covalent radii plus 0.1 Å, and hollows of different stacking aren't told apart. Wavenumbers are with the slab held still, so by the reduced mass the stretch of a bond to one of its atoms is too low, by up to about half where that atom is much the lighter. The layer is held still too, so the stretch of a heavy atom's bond to one of its light atoms can be several times too low. The layer's copies are spectators, and whatever the equation names is added to them. Every structure has that same count, which stay whole on the slab but are arranged anew, and its energy is taken against the layer alone, as its own search arranged it, which needn't be the lowest way. What is added can squeeze the spectators into the rest of a small cell, which can cost more than on a wide face at this coverage. Only a metal atom that is added, bare or in a complex, may bond to spectators, and not if one of its ligands is their like. Any other bond to one counts as another species, and so as another step. Whether such a layer would form, or last at a process's temperature, isn't tested here.", "the_layer_alone_in_rev-vdW-DF2": {"copies_by_their_bonds": {"I to 1 Al": 3, "I to 1 Al and 1 Ti": 2, "I to 2 Al and 1 Ti": 2, "I to 2 Al": 2}}, "known_errors": ["Against 9 binding energies of H, O and small molecules on Ru, Rh and Ir, derived from measurements, the mean absolute error was 0.33 eV (29% of the mean size) in rev-vdW-DF2, 0.49 (43%) in r²SCAN+rVV10, 0.33 (29%) in optB88-vdW and 0.29 (25%) in RPBE. In rev-vdW-DF2, all of them were too strong. RPBE's error is mostly that of NH₃ and two alkanes, which it binds too weakly or not at all. In rev-vdW-DF2, 7 differences between them of over 0.2 eV (0.61 on average) were 25% off, and 100% had the right sign. So rev-vdW-DF2 missed our pass mark (0.2 eV and 25%, with differences under 50% off and 85% right in sign). Trends between faces are barely tested. No measured case had a halogen, a precursor or a large ligand, or was on Mo or a compound.", "That check is of clean faces. Among spectators only two values were checked, water's binding among O on Ru and CO's barrier to burning among O on Rh (with 0.44 of a layer, against the measured 0.5), and the mean absolute error was 0.18 eV (20% of the mean size) in rev-vdW-DF2, 0.33 (37%) in r²SCAN+rVV10, 0.18 (21%) in optB88-vdW and 0.27 (30%) in RPBE. These are too few for a pass.", "A lower arrangement may exist. A fragment that is no step's reactant has seldom had such a start.", "Of 161 random states and tops on covered faces, a search twice as long from another seed found one lower by over 0.1 eV for 29 (18%), by 1.12 eV at most, and only a higher one for 25. It found one for 1 of the 2 that had none.", "In 14 random cases with no spin in the narrower cells, VASP's r²SCAN+rVV10 gave the saddles' heights over their two ends within 0.008 eV of this program's on average (1.0% of their mean size), and 0.04 eV at worst."], "search": "The learned potential PET-MAD relaxed 68 starts, and then 32 changes to the lowest. Some were set aside, as it bonded to a spectator (13 starts); it broke up (8 starts); a spectator rose out of contact with the slab (2 starts). Another learned potential relaxed the lowest again. DFT relaxed 4 of the proposed structures.", "reaction": "HI(g) → HI*", "its_energy_eV": {"covered": {"rev-vdW-DF2": -0.28, "r²SCAN+rVV10": -0.3, "optB88-vdW": -0.33, "RPBE": 0.06, "range": "0.39 eV, 161% of their mean size (0.05 eV without RPBE)", "signs": "differ, but only by RPBE's"}, "clean": {"rev-vdW-DF2": -0.3, "r²SCAN+rVV10": -0.28, "optB88-vdW": -0.34, "RPBE": 0.02}}, "rise_from_the_clean_face_eV": {"rev-vdW-DF2": 0.02, "r²SCAN+rVV10": -0.02, "optB88-vdW": 0.0, "RPBE": 0.03, "range": "0.05 eV, of values near zero (0.04 eV without RPBE)", "signs": "too near zero to tell"}, "in_rev-vdW-DF2": {"bonded": "it lies clear of the slab", "bonded_on_the_clean_face": "no bond to the slab", "bonds_to_the_slab_Å": "none, and the nearest contact is 4.39 Å", "own_bonds_Å": {"I1–H2": 1.65}, "bader_charge_e": -0.04, "bader_charges_e": {"I1": -0.01, "H2": -0.03}, "work_function_eV": {"the_layer_alone": 5.03, "with_it": 5.15}, "wavenumbers_cm-1": "16 22 33 276 296 1971", "to_the_nearest_spectators_Å": ["H2–I(l) 2.66", "I1–I(l) 4.14", "I1–I(l) 4.17"], "structure_Å": "I1 0.00 0.00 5.02; H2 0.44 1.28 4.07; I(l) 1.14 3.32 2.50; I(l) -2.26 1.10 1.73; I(l) 2.51 -0.41 1.71"}, "doubts": ["Some of these results are doubtful; see the notes after them."], "notes_on_the_results": {"doubts": ["In rev-vdW-DF2 2 of 5 starts of HI* on the clean face didn't stay as they were. The lowest of those became H* + I*, 1.47 eV below the given state, which may be short-lived."]}, "run_times": ["a search for a fragment's layers with the learned potential PET-MAD (102 atoms): 2,331 s on 16 vCPUs (AMD EPYC).", "anneals by molecular dynamics, and relaxations with a learned potential, and not DFT (93 atoms): 126 s on one shared H100.", "relaxations with a learned potential, and not DFT, 2 runs (93 to 95 atoms): 1 to 3 s each on one shared H100.", "rev-vdW-DF2 relaxation of a slab in our DFT code, 8 runs (93 to 95 atoms): 80 to 283 s each on 16 vCPUs (AMD EPYC, Intel Xeon).", "rev-vdW-DF2 single point on a slab in our DFT code, with a search for lower electronic states, 4 runs (93 to 95 atoms): 29 to 282 s each on 16 vCPUs (AMD EPYC).", "a search for a fragment's poses with the learned potential PET-MAD (86 atoms): 128 s on 16 vCPUs (AMD EPYC).", "a search for a fragment's poses among spectators with the learned potential PET-MAD (95 atoms): 556 s on 16 vCPUs (Intel Xeon).", "r²SCAN+rVV10 single point on a slab in our DFT code, with a search for lower electronic states, 2 runs (93 to 95 atoms): 138 to 222 s each on 16 vCPUs (AMD EPYC).", "optB88-vdW single point on a slab in our DFT code, with a search for lower electronic states, 2 runs (93 to 95 atoms): 70 to 71 s each on 16 vCPUs (AMD EPYC, Intel Xeon).", "RPBE single point on a slab in our DFT code, with a search for lower electronic states, 2 runs (93 to 95 atoms): 44 to 95 s each on 16 vCPUs (AMD EPYC, Intel Xeon).", "rev-vdW-DF2 force constants of an adsorbate by finite differences in our DFT code (95 atoms): 157 s on 16 vCPUs (AMD EPYC)."]}